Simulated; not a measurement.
{"formula": "Zr5Rh4Pd", "space_group": "P4/mmm", "property": "relaxed structure and formation energy", "method": {"name": "r²SCAN", "program": "dft", "known_error": "On alloys and other crystals with few anions or none in our tests, it missed measured formation enthalpies by 0.05 eV per atom and volumes by 1.5% on average. Its competing phases and elements may have used any of our builds. Put on one zero, their energies agreed within 0.13 meV per atom in nine of ten, but about one magnetic run in fifty ended in another state."}, "notes": ["A learned potential took the relaxation's first steps, and DFT finished it. No distortion of lower symmetry was looked for, except any that an order of spins or orbitals brings, so the crystal may be unstable against one.", "The hull is built from a list of measured and predicted phases of these elements, in the same method. Most of those were relaxed by a learned potential and then loosely by DFT, which in a few left the potential's cell as it was.", "In our tests the cohesive energies of 22 transition metals missed by 0.4 eV per atom on average, and a compound carries its elements' errors in proportion.", "The states at the Fermi level are averaged over about 0.1 eV.", "A label such as Zr1 counts that element's sites, in the structure's order.", "The formation energy is relative to ω-Zr (lower in r²SCAN than its usual form), fcc Rh and fcc Pd (ferromagnetic in r²SCAN, unlike the real metal; the moments lower that metal by about 10 meV per Pd atom).", "Our list of phases has no other structure of this formula, so none was compared."], "structure": {"cell": {"a": 3.283, "c": 16.562}, "sites": [["Zr", "1a", 0, 0, 0], ["Zr", "2g", 0, 0, 0.1972], ["Zr", "2g", 0, 0, 0.3946], ["Rh", "2h", 0.5, 0.5, 0.0974], ["Rh", "2h", 0.5, 0.5, 0.2938], ["Pd", "1d", 0.5, 0.5, 0.5]], "relaxed_in": "r²SCAN", "before_relaxation": {"source": "a calculated one from the Alexandria database", "space_group": "P4/mmm", "cell": {"a": 3.295, "c": 16.724}, "sites": [["Zr", "1a", 0, 0, 0], ["Zr", "2g", 0, 0, 0.1969], ["Zr", "2g", 0, 0, 0.3944], ["Rh", "2h", 0.5, 0.5, 0.0977], ["Rh", "2h", 0.5, 0.5, 0.2944], ["Pd", "1d", 0.5, 0.5, 0.5]]}}, "values": {"formation_energy_eV_per_atom": -0.757, "energy_above_hull_meV_per_atom": 77, "cohesive_energy_eV_per_atom": 6.19, "band_gap_eV": 0.0, "states_at_fermi_level_per_eV_per_atom": 0.84, "unenhanced_sommerfeld_coefficient_mJ_per_K2_per_mol_of_atoms": 1.97, "density_g_per_cm3": 9.06, "volume_Å3_per_atom": 17.85, "magnetic_order": "none", "dimensions_of_bonding": 3, "is_polar": false, "nearest_neighbours_Å": {"Zr–Rh": 2.82, "Zr–Pd": 2.9}, "neighbours": {"Zr1": "8 Rh at 2.83 Å and 6 Zr (2 at 3.27 and 4 at 3.28 Å)", "Zr2": "8 Rh (4 at 2.82 and 4 at 2.85 Å) and 6 Zr (2 at 3.27 and 4 at 3.28 Å)", "Zr3": "4 Rh at 2.86 Å, 4 Pd at 2.90 Å and 6 Zr (1 at 3.27, 4 at 3.28 and 1 at 3.49 Å)", "Rh1": "8 Zr (4 at 2.83 and 4 at 2.85 Å) and 6 Rh (1 at 3.23, 1 at 3.25 and 4 at 3.28 Å)", "Rh2": "8 Zr (4 at 2.82 and 4 at 2.86 Å) and 5 Rh (1 at 3.25 and 4 at 3.28 Å)", "Pd": "8 Zr at 2.90 Å and 4 Pd at 3.28 Å"}, "shortest_distances_of_other_pairs_Å": {"Rh–Pd": 3.41}, "lowest_mixture_of_other_formulas": [{"formula": "ZrRh", "space_group": "Pnma", "share_of_atoms": 0.6, "formation_energy_eV_per_atom": -0.871, "structure_is_from": "the Materials Project"}, {"formula": "Zr2RhPd", "space_group": "Pmc2_1", "share_of_atoms": 0.4, "formation_energy_eV_per_atom": -0.777, "structure_is_by_analogy": true}], "energy_above_that_mixture_meV_per_atom": 77}, "notes_on_the_results": {"notes": ["No lower state came from starting with parallel or opposed spins. The first, coarse run had moments, which died in the relaxation."]}, "run_times": {"relaxation_and_ground_state": ["The learned potential PET-MAD, first guess at the structure, which DFT may not use (10 atoms): 12 s on 4 vCPUs (AMD EPYC).", "r²SCAN single point, 18 runs (10 atoms): from 16 s (50 k-points, spin-polarised) to 45 s (256 k-points, spin-polarised, light settings) on 4 vCPUs, summing to 7.9 min.", "r²SCAN single point, 2 runs (20 atoms, 128 k-points, spin-polarised, light settings): 16 to 19 s each on 16 vCPUs (AMD EPYC).", "r²SCAN relaxation, 2 runs (10 atoms, 256 k-points, spin-polarised, 9 steps): 29 to 30 s each on 16 vCPUs (AMD EPYC).", "r²SCAN single point with band energies (10 atoms, 288 k-points, bands at 141 k-points): 13 s on 16 vCPUs (AMD EPYC).", "Together these used 61 vCPU-minutes."]}}